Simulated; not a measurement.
{"formula": "C6H10CdN4O8S2", "space_group": "P2_1/c", "property": "refractive index and optical absorption", "method": {"name": "r²SCAN+rVV10 by independent particles, moved to HSE06's gap, without excitons, local fields, phonons or spin–orbit coupling", "program": "dft", "known_error": "In our tests on 54 crystals with direct gaps over 1.2 eV, it missed the refractive index measured below the gap by 3% on average, while Abbe numbers were about a quarter too high, and absorption near the edge was often only half the measured."}, "notes": ["Local fields would lower the index and the absorption most for light polarised perpendicular to its layers. In our tests on four layered semiconductors, that index less the one within the layers was 0.2 to 0.6 too high, so a large birefringence may be half the real one, and a small one many times too small or of the wrong sign.", "Coordinates of k are in the reciprocal axes of the conventional cell.", "The remaining notes are on the crystal's structure and ground state.", "The gap in r²SCAN+rVV10 is typically 20 to 30% too narrow, by our tests."], "structure": {"cell": {"a": 8.684, "b": 10.02, "c": 7.388, "beta": 99.04}, "sites": [["Cd", "2a", 0, 0, 0], ["C", "4e", 0.1189, 0.1943, 0.5798], ["C", "4e", 0.2526, 0.1151, 0.621], ["C", "4e", 0.3773, 0.2005, 0.613], ["O", "4e", 0.1042, 0.5733, 0.2475], ["O", "4e", 0.2142, 0.605, 0.6671], ["O", "4e", 0.2793, 0.6374, 0.0399], ["O", "4e", 0.3866, 0.5601, 0.3458], ["N", "4e", 0.1589, 0.1811, 0.0475], ["N", "4e", 0.3159, 0.1795, 0.0689], ["H", "4e", -0.0018, 0.1672, 0.5733], ["H", "4e", 0.2283, 0.6153, 0.8002], ["H", "4e", 0.244, 0.6894, 0.6165], ["H", "4e", 0.374, 0.0929, 0.0537], ["H", "4e", 0.5015, 0.1842, 0.6354], ["S", "4e", 0.2585, 0.5499, 0.1947]], "relaxed_in": "r²SCAN+rVV10", "starting_structure": "a measured one from the Crystallography Open Database"}, "values": {"refractive_index_at_long_wavelengths": 1.67, "electronic_permittivity": 2.79, "refractive_index_at_589_nm": 1.69, "refractive_index_at_589_nm_by_polarisation": {"along c": 1.58, "perpendicular to the bc plane": 1.73, "along b": 1.75}, "birefringence_at_long_wavelengths": 0.164, "birefringence_at_589_nm": 0.178, "abbe_number": 45, "onset_of_direct_absorption_at_1_per_μm_eV": 6.22, "onset_above_band_gap_eV": 0.25, "onset_of_direct_absorption_at_10_per_μm_eV": 6.37, "direct_absorption_at_589_nm_per_μm": 0, "efficiency_of_an_ideal_solar_cell_0.5_μm_thick_by_direct_absorption_percent": 0.0}, "ground_state": {"method": "r²SCAN+rVV10", "program": "dft", "energy_above_hull_meV_per_atom": 211, "magnetic_order": "none"}, "notes_on_the_results": {"notes": ["Every transition is moved up by 0.99 eV, which makes the least direct gap 5.98 eV, as in HSE06. That is also its band gap, to within 0.02 eV.", "The transition across r²SCAN+rVV10's least direct gap, at the zone-boundary point k = (0.5, 0, 0), is weak: its Kane energy 2|p|²/m is 0.02 eV, as a mean over polarisations. The first transition at that point whose mean Kane energy is 1 eV or more lies 0.51 eV higher.", "Some polarisation reaches 1 per μm at 6.18 eV, and at 6.32 eV all of them do, a spread of 0.14 eV. The first polarisation lies at 34° from a and the last at 31° from c, 84° apart.", "Up to 13 eV, the mean ε₂, smoothed by 0.1 eV, has peaks of 2.6 at 6.6 eV, 4.4 at 7.2 eV and 2.3 at 11.6 eV.", "The onsets share the error of HSE06's gap. In our tests on crystals other than halides to which it gave 4 to 6 eV, HSE06 missed 14 measured band gaps by 0.4 eV on average, nearly always too narrow, and 28 edges of absorption by as much, either way."]}, "run_times": {"this_property": ["HSE06 single point with band energies (62 atoms, 12 k-points, bands at 6 k-points): 45 s on 16 vCPUs (AMD EPYC).", "r²SCAN+rVV10 single point with independent-particle optics (62 atoms, 36 k-points, 286 bands, k·p interpolation between the k-points): 60 s on 16 vCPUs (Intel Xeon).", "r²SCAN+rVV10 single point with independent-particle optics (62 atoms, 36 k-points, 1 k-point for the optics, 102 empty bands): 39 s on 16 vCPUs (AMD EPYC).", "Together these used 38 vCPU-minutes."]}}